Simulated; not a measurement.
{"formula": "LaN", "space_group": "Fm-3m", "property": "relaxed structure and ground state", "method": {"name": "B3LYP", "program": "dft", "in_general": "The crystal is relaxed with density functional theory in a plane-wave PAW code, using B3LYP, a hybrid functional that was fitted to molecules, with a fifth of exact exchange, with spin. DFT starts from a learned potential's guess (PET-MAD or PET-OMat) where that lies near the starting structure, and from the starting structure too where the guess goes far. A few collinear magnetic orders are tried wherever a moment survives, and the relaxation keeps the starting symmetry unless such an order lowers it. All this is at 0 K, for perfectly ordered crystals, without zero-point energy, spin–orbit coupling, a Hubbard U or long-range dispersion forces. Here r²SCAN relaxes each crystal first and searches its magnetic orders. B3LYP then relaxes it again on a coarser k-mesh, and its energy is corrected to the usual mesh by the change that r²SCAN shows between the two. In HSE06, where we tested it, that leaves an error of about 2 meV per atom in an insulator, and up to 20 in a metal. Where both functionals give a crystal no moments and a gap of over 0.15 eV, and r²SCAN shows that the coarser mesh displaces its structure, that is corrected in the same way."}, "values": {"volume_Å3_per_atom": 19.08, "density_g_per_cm3": 6.65, "formation_energy_eV_per_atom": -1.444, "band_gap_eV": 1.4, "least_direct_gap_eV": 1.4, "magnetic_order": "none"}, "structure": {"cell": {"a": 5.344}, "sites": [["La", "4a", 0, 0, 0], ["N", "4b", 0.5, 0.5, 0.5]], "relaxed_in": "B3LYP", "starting_structure": "a measured one from the Crystallography Open Database", "before_relaxation": {"space_group": "Fm-3m", "cell": {"a": 5.29}, "sites": [["La", "4a", 0, 0, 0], ["N", "4b", 0.5, 0.5, 0.5]]}}, "measured": ["Measured at an unlisted temperature: a = 5.290 Å (Monatshefte für Chemie 111, 1185, 1980; COD 1537959). The relaxed volume is 3.1% larger."], "notes_on_the_results": {"notes": ["Relaxed LaN: space group Fm-3m, 2 atoms in the primitive cell, 19.08 Å³ per atom, 6.65 g/cm³", "Neighbours: La has 6 N at 2.67 Å and 12 La at 3.78 Å [LaN₆ octahedron]. N has 6 La at 2.67 Å.", "Formation energy: −1.444 eV per atom, from double hcp La (space group P6_3/mmc) and N₂ molecules.", "Magnetism: no moments.", "r²SCAN had relaxed the crystal to 18.66 Å³ per atom.", "Band gap (B3LYP): 1.40 eV, direct, at X. On this structure r²SCAN's gap is 0.32 eV, and direct."]}, "run_times": {"this_calculation": ["r²SCAN single point, 7 runs (2 atoms): from 1 s (6×6×6 k-mesh, spin-polarised) to 2 s (7×7×7 k-mesh, spin-polarised, light settings) on 4 vCPUs, summing to 9 s.", "r²SCAN relaxation (2 atoms, 14×14×14 k-mesh, 6 steps): 21 s on 4 vCPUs (Intel Xeon Platinum 8175M).", "B3LYP relaxation (2 atoms, 6×6×6 k-mesh, 5 steps): 23 s on 16 vCPUs (Intel Xeon).", "r²SCAN single point with band energies, 2 runs (2 atoms, 8×8×8 k-mesh): 1 s (bands at 3 k-points) and 2 s (bands at 108 k-points) on 4 vCPUs.", "B3LYP single point (2 atoms, 7×7×7 k-mesh): 23 s on 16 vCPUs (Intel Xeon).", "B3LYP single point with band energies (2 atoms, 7×7×7 k-mesh, bands at 1 k-point): 25 s on 16 vCPUs (Intel Xeon).", "Together these used 21 vCPU-minutes."]}}